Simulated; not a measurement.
{"formula": "Rb3YSc2Te6", "space_group": "C2/m", "property": "orbital make-up of the electronic states", "method": {"name": "r²SCAN+rVV10, with Löwdin's projections of the states", "program": "our DFT code", "known_error": "In our tests on 61 crystals, our DFT code and VASP agreed within 0.05 eV on a centre and 1 point on a share nine times in ten, but another choice of orbitals often changes a share by 10 to 60% of itself, and typically moves a centre by 0.1 eV, or by 0.3 for an early metal's d and 0.7 for a metal's p."}, "notes": ["Our DFT code projects the states on free atoms' orbitals, made orthogonal by Löwdin's method, and our own script averages over energy, so counts and shares are approximate.", "A shell's centre is the mean energy of the middle 80% of its filled states, over all its element's atoms, and its marks are the means around their 10% and 90% points. Its count includes its share of the bonds, so a formally empty shell has one too.", "Energies are from the valence-band top, and states are counted down to −17 eV. A shell may have gaps between its marks, so its centre is a mean and needn't be a level. Weight in a distant band can pull a mark far out, and the centre too.", "The shares of the highest filled and the lowest empty state are means over any states that are degenerate with them. Those within 0.3 eV can differ, since a flatter band nearby can outweigh that state.", "The rest of the states lies in shells that aren't named, such as most elements' outer s, or in no orbital, as between the atoms. Most metals' empty p shells aren't projected on, so their neighbours' counts and shares take in part of that weight.", "The d shells of Y and Sc are wide enough to take in part of the neighbours' states, so their weight in the filled states can be too high.", "These states are calculated without spin–orbit coupling, which would split Rb 4p and Te 5p.", "The remaining notes are on the crystal's structure and ground state.", "The gap in r²SCAN+rVV10 is typically 20 to 30% too narrow, by our tests.", "With spin–orbit coupling a gap in r²SCAN+rVV10 is usually too narrow, so it needn't be nearer the real one than the gap without."], "structure": {"cell": {"a": 7.563, "b": 13.097, "c": 8.775, "beta": 106.71}, "sites": [["Rb", "2a", 0, 0, 0], ["Rb", "4g", 0, 0.3374, 0], ["Y", "2d", 0, 0.5, 0.5], ["Sc", "4h", 0, 0.1672, 0.5], ["Te", "4i", 0.2196, 0, 0.6937], ["Te", "8j", 0.2376, 0.3276, 0.6955]], "relaxed_in": "r²SCAN+rVV10", "starting_structure": "a calculated one from the Alexandria database"}, "values": {"filled_shells": {"Rb 4p": {"electrons_per_atom": 6.0, "centre_eV": -11.48, "lower_mark_eV": -11.7, "upper_mark_eV": -11.0}, "Y 4d": {"electrons_per_atom": 1.8, "centre_eV": null, "lower_mark_eV": null, "upper_mark_eV": -1.2}, "Sc 3d": {"electrons_per_atom": 1.6, "centre_eV": null, "lower_mark_eV": null, "upper_mark_eV": -1.2}, "Te 5s": {"electrons_per_atom": 1.8, "centre_eV": -10.28, "lower_mark_eV": -11.1, "upper_mark_eV": -9.8}, "Te 5p": {"electrons_per_atom": 4.9, "centre_eV": -1.91, "lower_mark_eV": -3.1, "upper_mark_eV": -0.8}}, "shares_within_0.3_eV_of_the_valence_band_top_percent": {"Te 5p": 94, "Sc 3d": 3, "Y 4d": 1, "the rest": 2}, "shares_within_0.3_eV_of_the_conduction_band_bottom_percent": {"Sc 3d": 65, "Y 4d": 17, "Te 5p": 6, "the rest": 12}, "shares_of_the_highest_filled_state_percent": {"Te 5p": 98, "the rest": 1}, "shares_of_the_lowest_empty_state_percent": {"Sc 3d": 60, "Y 4d": 20, "Te 5p": 4, "the rest": 16}}, "ground_state": {"method": "r²SCAN+rVV10", "program": "our DFT code", "energy_above_hull_meV_per_atom": 5, "magnetic_order": "none"}, "notes_on_the_results": {"notes": ["Part of Y 4d lies far down, among the s bands, which pull its lower mark down to −9.1 eV, and can pull its centre too, which comes out at −2.64 eV, so neither is given as a value.", "Part of Sc 3d lies far down, among the s bands, which pull its lower mark down to −6.2 eV, and can pull its centre too, which comes out at −1.96 eV, so neither is given as a value.", "The highest energy at which Rb 4p holds most of the states is −11.29 eV, and the next band begins 0.10 eV above that."]}, "run_times": {"this_property": ["Our DFT code, r²SCAN+rVV10 single point with density of states (12 atoms, 48 k-points, 567-point k-mesh for the density of states): 30 s on 16 vCPUs (AMD EPYC)."]}}